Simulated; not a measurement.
{"formula": "CuAu4Al2", "space_group": "R-3m", "property": "electric field gradients and quadrupole couplings", "method": {"name": "r²SCAN", "program": "dft", "known_error": "These runs use's own PAW data, which differ from the ground state's."}, "notes": ["The gradients are for atoms at rest. Vzz is the tensor's principal value of largest size. A coupling is the size of eQVzz/h, for the isotope's tabulated quadrupole moment Q (Stone, IAEA, INDC(NDS)-0833, 2021). A site's number counts its element's sites in the structure's order.", "Spin–orbit coupling is left out, which can move the gradients at and beside Au. In our tests it moved some heavy elements' by next to nothing, and Bi's in Bi₂Se₃ by over half."], "caution": "Some of these results are doubtful; see the notes after them.", "structure": {"cell": {"a": 4.355, "c": 21.025}, "sites": [["Cu", "3a", 0, 0, 0], ["Au", "6c", 0, 0, 0.1288], ["Au", "6c", 0, 0, 0.382], ["Al", "6c", 0, 0, 0.2523]], "relaxed_in": "r²SCAN", "starting_structure": "a calculated one from the Alexandria database"}, "values": {"sites": {"Cu": {"Vzz_1e21_V_per_m2": null}, "Au1": {"Vzz_1e21_V_per_m2": -9.62, "asymmetry": 0.0, "Vzz_axis": "along c (along its bonds to Al and Cu)", "isotope": "197Au", "quadrupole_coupling_size_MHz": 127, "highest_NQR_line_MHz": 63.6}, "Au2": {"Vzz_1e21_V_per_m2": 12.3, "asymmetry": 0.0, "Vzz_axis": "along c (towards a neighbouring Al)", "isotope": "197Au", "quadrupole_coupling_size_MHz": 163, "highest_NQR_line_MHz": 81.4}, "Al": {"Vzz_1e21_V_per_m2": 0.16, "asymmetry": 0.0, "isotope": "27Al", "quadrupole_coupling_size_MHz": 0.559, "highest_NQR_line_MHz": 0.168}}}, "ground_state": {"method": "r²SCAN", "program": "dft", "energy_above_hull_meV_per_atom": 0, "magnetic_order": "none"}, "notes_on_the_results": {"notes": ["In 10²¹ V/m², Vzz comes out as −0.17 (asymmetry 0.00) at Cu. That isn't given as a value, since it changes much with the k-points.", "By Löwdin's projections in the DFT code, Au1's d orbitals hold 9.66 electrons, and dxy + dx²−y² − (dxz + dyz)/2 − dz² is +0.03, with z along the axis of Vzz; Au2's d orbitals hold 9.66 electrons, and dxy + dx²−y² − (dxz + dyz)/2 − dz² is −0.04, with z along the axis of Vzz. These counts move charge from anions to cations, so they compare only between sites with like neighbours, and to about 0.03 electron. A positive imbalance makes Vzz more positive, but uneven p orbitals, which aren't counted, often outweigh it.", "The gradient at Au1 and Au2 is less sure than the known error says. Those of linear gold(I) were 11 to 38% too small, and those of square-planar gold(III) up to 1.9 mm/s off, most of all where the measured one is near zero.", "At Al, a coarser mesh of k-points may change the gradient by up to a quarter, or by 0.04 × 10²¹ V/m² where it is small."]}, "run_times": {"this_property": ["r²SCAN single point with electric field gradients (7 atoms, 4,000 k-points): 46 s on 4 vCPUs (Intel Xeon).", "r²SCAN single point with electric field gradients on a coarser k-mesh as a check (7 atoms, 1,728 k-points): 13 s on 4 vCPUs (Intel Xeon).", "r²SCAN single point (7 atoms, 864 k-points): 23 s on 4 vCPUs (AMD EPYC).", "Together these used 5.5 vCPU-minutes."]}}